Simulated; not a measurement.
{"formula": "Ti4RhC2S", "space_group": "P-6m2", "property": "optical response and colour of a metal", "method": {"name": "r²SCAN", "program": "dft", "known_error": "In our tests on 21 metals, its reflectance near 633 nm missed the measured one by 4 percentage points in the median, but by 19 to 28 in copper, TiN and AuAl₂, and in an earlier test by 38 in VN."}, "notes": ["The spectrum is that of independent particles, without local fields or spin–orbit coupling. The free electrons' damping isn't calculated, but taken as 0.1 eV. The transitions between bands are smeared by 0.1 eV, and their lifetimes, which would smooth peaks and dips, are left out.", "A reflectance is a flat surface's at normal incidence, and the colour is that of its mirror reflection in daylight. They and ε are means over polarisations. The film is free-standing and has that mean ε, and the sunlight is AM1.5G. The sphere is far smaller than the wavelength, and a value for a range is a mean over photon energy. The dip is the lowest clear local minimum from 390 to 750 nm, and its place is only rough.", "The lowest plasmon is taken as the first energy at which ε₁ rises through zero with an ε₂ under 2, or under 5 if that zero is sharp. The strongest peak of energy loss can lie far higher. Over 8 eV ε₁ often grazes zero, so the plasmon can be many eV wide, and another zero could have counted. Its energy hasn't been tested against measurement."], "values": {"unscreened_plasma_energy_of_free_electrons_eV": 3.15, "least_unscreened_plasma_energy_over_polarisations_eV": 1.92, "polarisation_of_plasmon_and_onset": "across c", "lowest_plasmon_eV": 10.17, "interband_onset_eV": null, "reflectance_percent": {"450 nm": 45, "550 nm": 52, "633 nm": 49, "650 nm": 48}, "permittivity_at_633_nm": {"ε1": 5.1, "ε2": 18}, "dip_in_reflectance": {"wavelength_nm": 440, "reflectance_percent": 44}, "interband_ε2": {"0.5 eV": 74, "0.75 eV": 46, "1 eV": 31, "1.25 eV": 30, "1.5 eV": 23, "2 eV": 18, "3 eV": 16, "5 eV": 11}, "colour_CIELAB": {"L*": 76, "a*": -4, "b*": 4, "C*": 6}, "sunlight_absorbed_by_an_opaque_piece_percent": 45, "daylight_through_a_10_nm_film_percent": 24, "width_of_hyperbolic_range_eV": 0.0, "absorption_of_a_small_sphere_in_water_um2_per_um3": {"400 to 700 nm": 13, "700 to 1350 nm": 5.7}, "mean_interband_ε2_from_800_to_2500_nm": 37}, "structure": {"cell": {"a": 3.105, "c": 12.029}, "sites": [["Ti", "2g", 0, 0, 0.358], ["Ti", "2h", "1/3", "2/3", 0.1647], ["Rh", "1a", 0, 0, 0], ["C", "2i", "2/3", "1/3", 0.2611], ["S", "1d", "1/3", "2/3", 0.5]], "relaxed_in": "r²SCAN", "starting_structure": "a calculated one from the Open Quantum Materials Database"}, "ground_state": {"method": "r²SCAN", "program": "dft", "energy_above_hull_meV_per_atom": 84, "magnetic_order": "none"}, "notes_on_the_results": {"notes": ["The free electrons' plasma energy is 3.15 eV (3.6 across c and 1.9 along c). The plasmon is given for light polarised across c, where the crystal conducts best. That polarisation's ε₁ first rises through zero at 1.68 eV, but with an ε₂ of 19 that is too damped to count as a plasmon. The lowest zero that is sharp, or has little loss, is the plasmon at 10.17 eV.", "For light polarised across c, the ε₂ of the transitions between bands is already over 1 at 0.3 eV, the lowest energy that is looked at, so no onset is given. A clear window, in which it stays under 1 just above the plasmon, is looked for only where the plasmon lies under 5 eV.", "At 633 nm, depending on the polarisation, it reflects 50% across c and 45% along c, a contrast of 6 points by the unrounded values.", "The absorption of a small sphere of it in water has no strong, clear peak between 0.5 and 5 eV, but rises to 47 μm² per μm³ by 5 eV. The sphere's plasmon needs ε₁ near −3.5 and a small ε₂.", "From 0.91 eV to 1.68 eV, ε₁ is negative for one polarisation and positive for another, and that is the widest of several such stretches. But to count as hyperbolic it has to be larger in size than ε₂ in both, and no such range is 0.05 eV wide. Within that stretch it comes nearest at 1.01 eV, where ε is −5.5 + 34i across c and 4.6 + 28i along c."]}, "run_times": {"this_property": ["r²SCAN single point with independent-particle optics (8 atoms, 784 k-points, 98 bands, k·p interpolation between the k-points): 74 s on 4 vCPUs (AMD EPYC)."]}}